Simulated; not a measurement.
{"formula": "Ba2MgGa3", "space_group": "Cm", "property": "Bader charges", "method": {"name": "r²SCAN, with Bader's analysis of the density", "program": "our DFT code", "known_error": "In our tests on over 100 crystals, our DFT code's and VASP's mean charges of an element differed by 0.01 e in the median, and by about 0.3 e at most, in perchlorates, where our DFT code's match a calculation with all the electrons."}, "notes": ["Sites are numbered by element in the order of the structure's list, and are given only where an element's atoms differ by 0.05 e or more.", "A Bader charge is not an oxidation state: in a salt it's usually smaller, and in an alloy it also counts how the atoms share the space.", "Our own script averages the atoms' charges, and gives any maximum of the density on a bond between two like atoms of a non-metal or metalloid to those atoms.", "Electrons between the atoms, as in an electride, count as an atom's unless the density has a maximum there."], "structure": {"cell": {"a": 11.536, "b": 4.975, "c": 8.004, "beta": 133.67}, "sites": [["Ba", "2a", 0, 0, 0], ["Ba", "2a", 0.5015, 0, 0.3805], ["Mg", "2a", 0.6678, 0, 0.9426], ["Ga", "2a", 0.1823, 0, 0.7752], ["Ga", "2a", 0.3181, 0, 0.6072], ["Ga", "2a", 0.8363, 0, 0.4447]], "relaxed_in": "r²SCAN", "starting_structure": "a calculated one, made by putting other elements into a structure from the Materials Project or the Crystallography Open Database and relaxing it with the learned potential PET-OMat"}, "values": {"mean_charges_e": {"Ba": 1.09, "Mg": 1.15, "Ga": -1.11}, "charges_of_unlike_sites_e": {"Ba1": 1.06, "Ba2": 1.11, "Ga1": -1.42, "Ga2": -0.97, "Ga3": -0.94}, "mean_basin_volumes_Å3": {"Ba": 29.1, "Mg": 11.5, "Ga": 32.1}}, "ground_state": {"method": "r²SCAN", "program": "our DFT code", "energy_above_hull_meV_per_atom": 56, "magnetic_order": "none"}, "run_times": {"this_property": ["Our DFT code, r²SCAN single point with Bader charges (6 atoms, 540 k-points): 42 s on 4 vCPUs (Intel Xeon)."]}}